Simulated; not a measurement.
{"formula": "ZnMn4S8", "space_group": "R-3m", "property": "magnetic ground state among collinear orders", "method": {"name": "r²SCAN", "program": "dft", "known_error": "On metals of V to Ni other than oxides and halides in our tests, it told rightly whether a magnet has a net moment or is an antiferromagnet in 82 of 96, made strong magnets' net moments 14% too large on average, and gave moments to 13 of 22 that have no magnetic order. Its competing phases and elements may have used any of our builds. Put on one zero, their energies agreed within 0.13 meV per atom in nine of ten, but about one magnetic run in fifty ended in another state."}, "notes": ["The moments are spins alone, and a site's is that within a sphere whose radius is about 0.4 of its atom's shortest bond.", "A label such as Mn1 counts that element's sites, in the structure's order.", "The polarisation is averaged over about 0.1 eV.", "Moments that are too large can reverse the polarisation's sign, as they do in iron.", "In our tests r²SCAN made most magnetic metals' net moments too large, a few by over half. A weak moment can be several times too large, and even a large one may not be real.", "Without a U, r²SCAN can turn an insulating sulfide or selenide with moments into a metal, as r²SCAN did GaV₄S₈ in our tests, though most such metals had no gap in HSE06 either."], "caution": "Some of these results are doubtful; see the notes after them.", "values": {"magnetic_order": "ferrimagnetic", "kind_of_order_is_decided_in_this_method": true, "net_moment_μB_per_formula_unit": 4.46, "magnetisation_T": 0.21, "site_moments_μB": {"Mn1": -4.04, "Mn2": 3.06, "S1": -0.12, "S2": -0.09}, "spin_polarisation_at_fermi_level_percent": 31, "list_of_orders": [{"order": "the ground state's order (spins opposed in all of the Mn1–Mn2 pairs at 3.45 Å and all at 6.22 Å)", "energy_meV_per_magnetic_atom": -10.7}, {"order": "spins opposed in all of the Mn1–Mn2 pairs at 3.45 Å and none at 6.22 Å", "energy_meV_per_magnetic_atom": -0.8}, {"order": "parallel spins", "energy_meV_per_magnetic_atom": 0}, {"order": "spins opposed in 2/3 of the Mn1–Mn2 pairs at 3.45 Å and 2/3 at 6.22 Å", "energy_meV_per_magnetic_atom": 13.4}]}, "structure": {"cell": {"a": 6.883, "c": 17.761}, "sites": [["Zn", "3a", 0, 0, 0], ["Mn", "3b", 0, 0, 0.5], ["Mn", "9d", 0.5, 0, 0.5], ["S", "6c", 0, 0, 0.2395], ["S", "18h", 0.1592, 0.8408, 0.0912]], "relaxed_in": "r²SCAN", "starting_structure": "a calculated one from the Materials Project"}, "ground_state": {"method": "r²SCAN", "program": "dft", "energy_above_hull_meV_per_atom": 67}, "notes_on_the_results": {"notes": ["By their coarse meshes of k-points, the list's energies can be several meV off.", "Another structure of this formula, one from Alexandria in space group F-43m, lies 35 meV per atom below the crystal.", "Spins are opposed in all of the Mn1–Mn2 pairs at 3.44 Å and in none of the Mn2–Mn2 pairs at 3.44 Å.", "This is the lowest state found from nine collinear starts. The list's distances and energies, per Mn, are from rougher runs with fewer k-points, on the structure relaxed from parallel spins. With the two compared states relaxed and with the full k-points, this state lies 14.6 meV per Mn below parallel spins. The list leaves out further states, from +17.5 up.", "The Mn ions lie on a symmetry axis and, by a rough count from the net moment, may have their d level partly filled, and no run started from a Jahn–Teller distortion that alternates from ion to ion. So r²SCAN could have missed a gap that needs such a distortion, or an order of the orbitals or charges.", "It isn't a half-metal: the majority spin has a gap of 0.39 eV, but the Fermi level lies 0.29 eV above it."]}}